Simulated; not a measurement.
{"formula": "Ru(Se2O5)(SeO4)", "space_group": "Cc", "property": "magnetic ordering temperature, exchange couplings and magnons", "method": {"name": "r²SCAN fit to collinear orders' energies, with a classical Monte Carlo", "program": "The DFT code and UppASD 6.0.2", "known_error": "On insulators in our tests, it came within a quarter of the measured ordering temperature for 8 of 17, and was mostly too high."}, "notes": ["These values belong to the calculated collinear order, which may well not be the real one, and another order would have others.", "The couplings are from the energies of collinear orders, with the relaxed crystal held. 16 runs were made, in cells of up to 52 atoms. The k-meshes have 24 to 48 points.", "The magnons are from linear spin-wave theory without anisotropy.", "The Curie–Weiss temperature is much rougher than an ordering temperature, and can have the wrong sign where couplings compete.", "A coupling's neighbours are the number of such pairs that an atom of its first site has, on average.", "With the same couplings, quantum spins S would have mean-field and Curie–Weiss temperatures (S + 1)/S times as large as these classical ones.", "The remaining notes are on the crystal's structure and ground state.", "r²SCAN can choose the wrong magnetic order, or give one to a crystal that really has none."], "caution": "Some of these results are doubtful; see the notes after them.", "structure": {"cell": {"a": 14.026, "b": 7.686, "c": 9.25, "beta": 127.96}, "sites": [["Ru", "4a", 0, 0.2456, 0], ["Se", "4a", 0.0804, 0.4683, 0.7998], ["Se", "4a", 0.2495, 0.0023, 0.2541], ["Se", "4a", 0.376, 0.4812, 0.6397], ["O", "4a", 0.0639, 0.4674, 0.9675], ["O", "4a", 0.0675, 0.3136, 0.2575], ["O", "4a", 0.1508, 0.144, 0.0795], ["O", "4a", 0.1828, 0.0954, 0.8213], ["O", "4a", 0.2391, 0.4431, 0.9259], ["O", "4a", 0.316, 0.1076, 0.6923], ["O", "4a", 0.3494, 0.1479, 0.4229], ["O", "4a", 0.4243, 0.3188, 0.2375], ["O", "4a", 0.4449, 0.4748, 0.5396]], "relaxed_in": "r²SCAN", "starting_structure": "a calculated one from the Alexandria database"}, "values": {"neel_temperature_K": 18, "mean_field_temperature_K": 55, "curie_weiss_temperature_K": -61, "model_keeps_the_order": true, "magnon_bandwidth_meV": 15, "fastest_magnon_speed_km_per_s": 11, "slowest_magnon_speed_km_per_s": 1.5, "mean_spins_with_what_they_induce_μB": {"Ru": 2.0}, "chief_couplings": [{"pair": "Ru–Ru", "distance_Å": 5.54, "neighbours": 2, "spins": "opposed", "J_meV": -6.56}, {"pair": "Ru–Ru", "distance_Å": 5.97, "neighbours": 2, "spins": "opposed", "J_meV": 0.27}, {"pair": "Ru–Ru", "distance_Å": 6.06, "neighbours": 2, "spins": "opposed", "J_meV": -1.17}, {"pair": "Ru–Ru", "distance_Å": 8.0, "neighbours": 2, "spins": "parallel", "J_meV": -0.32}, {"pair": "Ru–Ru", "distance_Å": 8.0, "neighbours": 2, "spins": "parallel", "J_meV": -0.07}]}, "ground_state": {"method": "r²SCAN", "program": "dft", "energy_above_hull_meV_per_atom": 60, "magnetic_order": "antiferromagnetic"}, "notes_on_the_results": {"notes": ["They are fitted to E = −Σ J e·e over pairs of unit vectors, so a positive J favours parallel spins. There are 7 couplings, out to 8.3 Å, which take in those of longer bonds. Of the couplings, 2 are too small to tell from none, and taken as none. The fit has no separate term for one bond within that reach, at 8.35 Å, so its coupling is either missing or taken in by others. The fit misses the energies by 0.05 meV per spin, where those energies span 15 meV per spin.", "All of one atom's couplings add up to: Ru +14.1 meV. In such a sum each counts as positive where it favours this order. In the model, parallel spins lie 15 meV per spin above this order, with the structure held.", "In the model this order is stable against every small turn, so no spiral, canting or other order lies lower.", "The remaining notes are on the crystal's structure and ground state.", "Without a U, the gap in r²SCAN of a compound with moments on an open d shell can be several times too narrow.", "The ground state leaves out spin–orbit coupling, which is strong on Ru, and can change or remove the moments, and with them the order and any gap."]}, "run_times": {"this_property": ["r²SCAN single point, 16 runs (spin-polarised): from 26 s (26 atoms, 48 k-points) to 82 s (52 atoms, 32 k-points) on 16 vCPUs (AMD EPYC), summing to 12 min.", "UppASD, classical Heisenberg Monte Carlo temperature scan with the model's ground state and spin waves (2 spins and 10 couplings per cell, supercells of some thousands of spins): 21 s on 16 vCPUs (AMD EPYC).", "Together these used 3.3 vCPU-hours."]}}